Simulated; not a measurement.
{"formula": "LaNi3PdGa", "space_group": "P2/m", "property": "optical response and colour of a metal", "method": {"name": "r²SCAN", "program": "dft", "known_error": "In our tests on 21 metals, its reflectance near 633 nm missed the measured one by 4 percentage points in the median, but by 19 to 28 in copper, TiN and AuAl₂, and in an earlier test by 38 in VN."}, "notes": ["The spectrum is that of independent particles, without local fields or spin–orbit coupling. The free electrons' damping isn't calculated, but taken as 0.1 eV. The transitions between bands are smeared by 0.1 eV, and their lifetimes, which would smooth peaks and dips, are left out.", "A reflectance is a flat surface's at normal incidence, and the colour is that of its mirror reflection in daylight. They and ε are means over polarisations. The film is free-standing and has that mean ε, and the sunlight is AM1.5G. The sphere is far smaller than the wavelength, and a value for a range is a mean over photon energy.", "r²SCAN misplaces the f levels of La, so the transitions from or to them are unreliable.", "The lowest plasmon is taken as the first energy at which ε₁ rises through zero with an ε₂ under 2, or under 5 if that zero is sharp. The strongest peak of energy loss can lie far higher. Over 8 eV ε₁ often grazes zero, so the plasmon can be many eV wide, and another zero could have counted. Its energy hasn't been tested against measurement."], "structure": {"cell": {"a": 4.89, "b": 4.072, "c": 5.199, "beta": 116.21}, "sites": [["La", "1a", 0, 0, 0], ["Ni", "1f", 0, 0.5, 0.5], ["Ni", "2m", 0.3019, 0, 0.6217], ["Pd", "1e", 0.5, 0.5, 0], ["Ga", "1h", 0.5, 0.5, 0.5]], "relaxed_in": "r²SCAN", "starting_structure": "a calculated one, made by putting other elements into a structure from the Materials Project or the Crystallography Open Database and relaxing it with the learned potential PET-OMat"}, "values": {"unscreened_plasma_energy_of_free_electrons_eV": 3.48, "least_unscreened_plasma_energy_over_polarisations_eV": 2.7, "polarisation_of_plasmon_and_onset": "in the direction in which the crystal conducts best", "lowest_plasmon_eV": 12.35, "interband_onset_eV": null, "reflectance_percent": {"450 nm": 56, "550 nm": 60, "633 nm": 63, "650 nm": 63}, "permittivity_at_633_nm": {"ε1": -7.7, "ε2": 22}, "interband_ε2": {"0.5 eV": 89, "0.75 eV": 59, "1 eV": 43, "1.25 eV": 37, "1.5 eV": 30, "2 eV": 21, "3 eV": 10, "5 eV": 6.3}, "plasmonic_quality_−ε1/ε2_at_633_nm": 0.35, "colour_CIELAB": {"L*": 82, "a*": 1, "b*": 4, "C*": 4}, "sunlight_absorbed_by_an_opaque_piece_percent": 37, "daylight_through_a_10_nm_film_percent": 24, "width_of_hyperbolic_range_eV": 0.0, "absorption_of_a_small_sphere_in_water_um2_per_um3": {"400 to 700 nm": 18, "700 to 1350 nm": 4.3}, "mean_interband_ε2_from_800_to_2500_nm": 48}, "ground_state": {"method": "r²SCAN", "program": "dft", "energy_above_hull_meV_per_atom": 0, "magnetic_order": "none"}, "notes_on_the_results": {"notes": ["The free electrons' plasma energy is 3.48 eV (4.1 at 13° from a, 3.5 along b and 2.7 at 40° from c). The plasmon is given for light polarised in the direction in which the crystal conducts best. That polarisation's ε₁ first rises through zero at 1.48 eV, but with an ε₂ of 27 that is too damped to count as a plasmon. The lowest zero that is sharp, or has little loss, is the plasmon at 12.35 eV.", "For light polarised in the direction in which the crystal conducts best, the ε₂ of the transitions between bands is already over 1 at 0.3 eV, the lowest energy that is looked at, so no onset is given. A clear window, in which it stays under 1 just above the plasmon, is looked for only where the plasmon lies under 5 eV.", "At 633 nm, depending on the polarisation, the reflectance runs from 59 to 65%, a contrast of 6 points.", "The absorption of a small sphere of it in water has no strong, clear peak between 0.5 and 5 eV, but rises to 80 μm² per μm³ by 5 eV. The sphere's plasmon needs ε₁ near −3.5 and a small ε₂.", "From 0.3 eV, the lowest energy that is looked at, to 1.21 eV, ε₁ is negative for one polarisation and positive for another, and that is the widest of several such stretches. But to count as hyperbolic it has to be larger in size than ε₂ in both, and no such range is 0.05 eV wide. Within that stretch it comes nearest at 0.36 eV, where ε is −63 + 148i at 8° from a and 31 + 99i nearly perpendicular to the ab plane."]}, "run_times": {"this_property": ["r²SCAN single point with independent-particle optics (6 atoms, 630 k-points, 315-point k-mesh for the optics, 111 bands, k·p interpolation between the k-points): 2.1 min on 4 vCPUs (AMD EPYC)."]}}